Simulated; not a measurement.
{"formula": "SrNiUSe3", "space_group": "Cmcm", "property": "electric field gradients and quadrupole couplings", "method": {"name": "r²SCAN", "program": "our DFT code", "known_error": "In our tests on 74 crystals, none a known magnet or with a U, 83 quadrupole couplings lay typically 10% from the measured ones, but small ones can be far off, and in four salts with nearly degenerate d orbitals Fe's Mössbauer splittings were mostly 1.6 to 3 times too large."}, "notes": ["The gradients are for atoms at rest. Vzz is the tensor's principal value of largest size. A coupling is the size of eQVzz/h, for the isotope's tabulated quadrupole moment Q (Stone, IAEA, INDC(NDS)-0833, 2021). A site's number counts its element's sites in the structure's order.", "Spin–orbit coupling is left out, which can move the gradients at and beside U. In our tests it moved some heavy elements' by next to nothing, and Bi's in Bi₂Se₃ by over half.", "The gradient at Ni is less sure than the known error says. In our repeats of gradients over 0.3 × 10²¹ V/m² that passed our other checks, our DFT code's and VASP's sizes differed by over a quarter at 17 of 48 sites of Ni and 12 of 44 of Ir, against 4% of all others.", "The gradients are those of the magnetic state, whose order, uneven filling of the orbitals or slight distortion can give a site a gradient or an asymmetry that the structure's symmetry forbids. Where it makes a site's atoms differ, the largest is given. An NQR line leaves out the hyperfine field of that order, which would split it.", "The remaining notes are on the crystal's structure and ground state.", "A partly filled 5f shell has several states in r²SCAN, and a calculation can end in one that is up to 0.1 eV per atom above the lowest, with another gap and another ranking of the magnetic orders.", "The ground state's moments on uranium are the spins alone, without the orbital moments that spin–orbit coupling brings. The real moments on uranium, and their order, may be quite different, or they may vanish.", "r²SCAN puts the filled 5f levels of uranium too high and the empty ones too low, so the real gap may be much wider than r²SCAN's.", "r²SCAN can choose the wrong magnetic order, or give one to a crystal that really has none."], "caution": "Some of these results are doubtful; see the notes after them.", "structure": {"cell": {"a": 4.052, "b": 13.565, "c": 10.585}, "sites": [["Sr", "4c", 0, 0.253, 0.25], ["Ni", "4c", 0, 0.5263, 0.25], ["U", "4a", 0, 0, 0], ["Se", "4c", 0, 0.9258, 0.25], ["Se", "8f", 0, 0.3605, 0.5745]], "relaxed_in": "r²SCAN", "starting_structure": "a calculated one from the Alexandria database"}, "values": {"sites": {"Sr": {"Vzz_1e21_V_per_m2": 2.83, "asymmetry": 0.52, "isotope": "87Sr", "quadrupole_coupling_size_MHz": 20.9, "highest_NQR_line_MHz": 3.4}, "Ni": {"Vzz_1e21_V_per_m2": -1.98, "asymmetry": 0.03, "Vzz_axis": "along a", "isotope": "61Ni", "quadrupole_coupling_size_MHz": 7.75, "highest_NQR_line_MHz": 3.88}, "U": {"Vzz_1e21_V_per_m2": null}, "Se1": {"Vzz_1e21_V_per_m2": 10.8, "asymmetry": 0.91}, "Se2": {"Vzz_1e21_V_per_m2": 9.69, "asymmetry": 0.0}}}, "ground_state": {"method": "r²SCAN", "program": "our DFT code", "energy_above_hull_meV_per_atom": 47, "magnetic_order": "ferrimagnetic", "kind_of_order_is_decided_in_this_method": false}, "notes_on_the_results": {"notes": ["In 10²¹ V/m², Vzz comes out as +8.04 (asymmetry 0.17) at U. That isn't given as a value, since the f shell may be partly filled, and this calculation can't be relied on for which of its orbitals are filled.", "By Löwdin's projections, Ni's d orbitals hold 8.95 electrons, and dxy + dx²−y² − (dxz + dyz)/2 − dz² is −0.08, with z along the axis of Vzz. These counts move charge from anions to cations, so they compare only between sites with like neighbours, and to about 0.03 electron. A positive imbalance makes Vzz more positive, but uneven p orbitals, which aren't counted, often outweigh it.", "Where the asymmetry is near 1, Vzz's sign and axis say little.", "The remaining notes are on the crystal's structure and ground state.", "The magnetic order is undecided, since the lowest states are too close to rank with confidence.", "The gap depends on the order: in r²SCAN and on the same k-points, another state, with opposed spins and no net moment, has a gap that is 0.10 eV wider."]}, "run_times": {"this_property": ["Our DFT code, r²SCAN single point with electric field gradients (12 atoms, 144 k-points, spin-polarised): 74 s on 16 vCPUs (Intel Xeon).", "Our DFT code, r²SCAN single point (12 atoms, 144 k-points, spin-polarised): 72 s on 16 vCPUs (Intel Xeon).", "Together these used 39 vCPU-minutes."]}}